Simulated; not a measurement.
{"formula": "Nb5Mn4P4", "space_group": "I4/m", "property": "surface energy and work function", "of": {"face": "(1 1 0)", "terminations": ["half a plane of P, with Nb at 0.89 Å beneath it as cut", "half a plane of P, with NbMnP at 0.88 Å beneath it as cut"]}, "method": {"name": "r²SCAN on a slab", "program": "dft", "known_error": "In our r²SCAN tests on four faces of Fe and Ni, work functions were 0.25 to 1.0 eV too low, and Fe's mean surface energy matched measurement; other magnets' are untested."}, "notes": ["The slab was started in the crystal's magnetic order, and no other was tried at the face.", "The surface stress is rough: in our test on one face of a metal, it went from 0.8 to 1.9 N/m with the mesh and the thickness.", "The moments are sizes, for each element's outermost atoms, however deep those lie. Each is within a sphere whose radius is about 0.4 of its atom's shortest bond, so a change in that bond at the face changes the value by that alone.", "The cut leaves half of one plane on each side, and a face that ends in a whole plane can have very different values.", "The cut breaks 23.9 Nb–P (2.59 to 2.75 Å), 15.9 Nb–Mn (2.87 to 2.99 Å), 15.9 Nb–Nb (2.98 to 3.39 Å) and 6.0 Mn–P (2.30 to 2.35 Å) bonds per nm², for the two new faces together.", "The slab's two sides differ, so its energy and stress are their means, and any pair of numbers is in the order of the terminations.", "The slab is bare and stoichiometric. A learned potential (PET-OMat) chose its cut and starting positions, from which r²SCAN relaxed it, with its middle held. A reconstruction may have been missed, and no other thickness was tried.", "The remaining notes are on the crystal's structure and ground state.", "r²SCAN can give a metal moments that are too large, or that the real one lacks, and can choose the wrong order."], "caution": "The crystal's structure or ground state is in some doubt; see the notes after the results.", "values": {"mean_surface_energy_J_per_m2": 2.21, "work_function_eV": [4.56, 4.2], "mean_tensile_surface_stress_averaged_over_directions_N_per_m": 1.9, "outer_atoms_move_out_from_slab_middle_A": [{"P": -0.17}, {"P": 0.07}], "moment_within_spheres_of_topmost_atoms_μB": [{"Mn": 2.45}, {"Mn": 3.6}], "their_moment_within_spheres_in_the_crystal_μB": [{"Mn": 2.4}, {"Mn": 2.4}]}, "structure": {"cell": {"a": 10.09, "c": 3.522}, "sites": [["Nb", "2a", 0, 0, 0], ["Nb", "8h", 0.301, 0.3722, 0], ["Mn", "8h", 0.102, 0.5799, 0], ["P", "8h", 0.0588, 0.2523, 0]], "relaxed_in": "r²SCAN", "starting_structure": "a guess, made by putting other elements into another crystal's structure, and relaxing or resizing it with learned potentials", "slab": {"atoms": 52, "thickness_A": 14.3, "surface_cell": {"a": 7.04, "b": 7.35, "gamma": 76.1}}}, "ground_state": {"method": "r²SCAN", "program": "dft", "energy_above_hull_meV_per_atom": 8, "magnetic_order": "antiferromagnetic"}, "notes_on_the_results": {"notes": ["Another cut of this face gives 1.9 J/m², as the mean of its two sides.", "Another cut of this face gives 2.71 J/m².", "The remaining notes are on the crystal's structure and ground state.", "In its magnetic order, a distortion strains the crystal by up to 0.5% and shifts atoms by up to 0.03 Å, which is averaged out in the structure that is given."]}, "run_times": {"this_property": ["The learned potential PET-OMat, first guess at the structure, which DFT may not use (26 atoms): 12 s on 4 vCPUs (AMD EPYC).", "The learned potential PET-OMat, screening and relaxations of candidate slabs, 4 runs: from 51 s (at most 96 atoms, 1 face) to 1.8 min (at most 125 atoms, 3 faces) on 16 vCPUs, summing to 5.4 min.", "r²SCAN relaxation in a fixed cell, 5 runs (spin-polarised, cell with vacuum): from 2.2 min (26 atoms, 55 k-points, 6 steps) to 8.8 min (78 atoms, 22 k-points, 7 steps) on 16 vCPUs, summing to 28 min.", "r²SCAN single point, 10 runs (spin-polarised): from 92 s (26 atoms, 672 k-points) to 7.8 min (78 atoms, 48 k-points, cell with vacuum) on 16 vCPUs (AMD EPYC), summing to 34 min.", "Together these used 18 vCPU-hours.", "These runs were for 5 cuts of its faces together."]}}